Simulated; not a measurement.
{"film": "amorphous In–W oxide (In:W = 5:1)", "defect": "one added H", "series": "Added H atoms in amorphous In–W oxide (In:W = 5:1), from site to site", "method": "Plane-wave PAW DFT in our DFT code, at the one k-point (¼, ¼, ¼) and at the film's own fixed lattice. r²SCAN found the structures, with the middle of a smooth cutoff at 330 eV in the searches and then at 540 eV. HSE06, DD-PBE0 and HISS are single points at those structures, at 510 eV. DD-PBE0 has 1/ε∞ = 0.258 of exact exchange, by the film's calculated ε∞, and HISS is a double range-separated hybrid. An even number of electrons was relaxed without spin, and then tested for a lower magnetic state in r²SCAN, but in the hybrids' single points only at saddles with a narrow gap, and where W has about a fifth or more of r²SCAN's highest filled level. \"HSE06, relaxed\" is no single point, but has each structure converged again in HSE06. At each charge DFT relaxed starting structures about the site, and for a full shell that stayed there a learned potential proposed more. The lowest form at the site was taken, which needn't be the lowest in the cell. Where hops were searched, it then settled, step by step, into any lower minimum that it reaches with its electrons kept, either over less than 0.2 eV or, if that minimum is no hop away, by a way no higher than its lowest hop. Values are for the settled form unless they say otherwise. No search was made for single electrons on one or two W ions, which r²SCAN may not hold. H was searched throughout one sphere, of radius 3.5 Å about an O, so its forms lie at different places. At +1 it's a hydroxyl. At −1 it was searched as H⁻ on metal, and separately as a hydroxyl beside two electrons that metals trap within 4.2 Å of the H, and a level takes the lower of those in each method unless it says otherwise. That second search mostly began by drawing two metals together as the O between them made way, or by making room for a lone pair on any Sn, Sb or Ge. It had no learned potential, hops or settling, so how fast its form arises is unknown, and charge 0 wasn't started from it. A formation energy has the Fermi level at the conduction edge, counts O from ½O₂ and H from ½H₂ at rest, and has Kumagai and Oba's correction for a charge's images. A level (q/q′) is the Fermi level at which those charges tie. Levels are counted from the same method's conduction edge in the perfect cell, with its atoms at rest, so a negative one is in the gap and a positive one in the band. That edge is at Γ, from a 2×2×2 mesh. Electrons that spread over more than a quarter of the atoms are the band's, and give no value. Atoms' shares and charges, lengths and harmonic wavenumbers are r²SCAN's. A free energy adds the ideal gas and three modes for each atom that comes or goes, and no other change in the film's vibrations or edges. To see whether the glass itself had relaxed, each full shell's form was undone, with any missing O put back in the best of up to 25 holes. A form one hop away wasn't, and may include such a gain. It's the end of one of the lowest few hops, and others may end lower. A metal counts as bonded to O and to H within 2.65 and 2.45 Å for In and 2.55 and 2.25 Å for W. A bond to O is broken or made if it passes that by 0.15 Å on both sides. Coordinates are in Å from the O, the vacant site, the H or the middle of two H.", "film's_making": "The film is modelled by 6 cubic and periodic cells of 165 atoms, with no surface and no hydrogen of their own. They're fully oxidised (In at +3, W at +6), so no cation dopes them, and they have no carriers. A learned potential cooled each from a melt, at 30 K/ps from 1,900 to 700 K, at no pressure. Its cations began mixed at random, and cells so small can't show whether they would separate. r²SCAN relaxed the cells to zero pressure, though a cube keeps a shear stress, mostly of 1 to 2 GPa, and aged them: it put a vacancy (neutral, and +2) or a proton at each O, or a hydride beside each metal atom, relaxed, undid that and relaxed again, and kept forms that were over 0.04 eV lower with no O–O or metal–metal bond. A wider search can still find lower ones. A sputtered or ALD film isn't made so, and its structure may differ.", "known_errors": "A random sample of defects was repeated, across some tens of amorphous oxides of In or Sn with various other cations. At the same structures, 34 r²SCAN levels differed in VASP by 0.03 eV, and 70 formation energies by 0.05 (root mean squares; 2 and 4% of the gap). From each method's conduction edge, 136 levels lay on average 0.53 eV higher in r²SCAN than in the RPA with G₀W₀'s edge, and 0.38 higher in HSE06 (20 and 14% of G₀W₀'s gap). DD-PBE0's and HISS's differed from the RPA's by 2 and 4% of it (root mean squares), though their gaps are 19 and 23% wider. None of those was a one-electron level, or that of a hydroxyl's own search. At 16 sites in ten oxides with other cations than In, Ga and Zn, about 50% more starts were added to r²SCAN's search for a hydroxyl at −1. Fourteen kept their energy within 0.05 eV. One came out 0.09 eV higher, and one 0.74 lower, which lowers its level by about a third of r²SCAN's gap. The following tests are of the same methods in amorphous In–Ga–Zn oxides. At 34 sites r²SCAN's search was repeated with twice the effort and another seed. Of their 60 forms, 49 kept their energy within 0.05 eV. Seven came out lower, by up to 0.4 eV (about 30% of r²SCAN's gap), and four higher, by up to 0.75. Forms in five compositions were relaxed again in cells eight times as large, in r²SCAN at the lower cutoff and with no new search. Some bare vacancies then gave their electrons to the band, and fell by 0.4 to 1.5 eV (30% of r²SCAN's gap or more), so the small cell can hold forms that a film wouldn't. They were all three neutral ones whose filled level lay within 0.3 eV of the conduction edge, three of 13 from there to 0.7, and seven of nine at +1 within 0.6, but none of 13 deeper forms. With electrons kept at the defect, 39 levels moved by 0.05 eV (root mean square; 4% of that gap), and 81 formation energies by 0.06, but 20 others, in which more than five atoms move over 0.5 Å, by 0.18 (15%). Those tests were made before the hydroxyl was searched at −1. With about twice the starts its energy stayed within 0.05 eV at 17 of 24 sites, fell at six, by up to 0.3 eV (about 25% of r²SCAN's gap), and rose at one, by 0.4. A site then also starts from the whole cell's other minima, which lowered about one in eight, by a median of 0.3 eV and up to 1.2. Others may be missed by as much. In cells eight times as large, 20 forms with two electrons trapped beside one H were relaxed again too. Five of the nine whose filled level lay over r²SCAN's conduction edge or within 0.3 eV of it gave them to the band, but none of 11 deeper ones. With their electrons kept, their levels moved by 0.05 eV (root mean square; 3% of r²SCAN's gap). With the hydroxyl, 13 r²SCAN levels differed in VASP by 0.02 eV (2% of the gap), and 11 lay on average 0.57 eV over the RPA's, HSE06's 0.36 over, DD-PBE0's 0.04 under and HISS's 0.06 over (19, 12, 1 and 2% of G₀W₀'s gap). The correction for images puts its whole charge at the H, which by a model of two point charges lowers its level by about 0.02 eV.", "lab_check": "Nothing that this method gives for defects in this film has been checked against measurements. Against six measured amorphous oxides with Sn or Mg, HSE06's gaps were on average 31% too narrow, and HISS's and DD-PBE0's 12 and 15% off (root mean squares). What follows is of the same method in oxides of In, Ga and Zn alone. We found no measured thermodynamic level or formation energy of this defect in an amorphous film, so those and their trends with composition are unchecked. r²SCAN and HSE06 make H a shallow donor in crystalline ZnO, In₂O₃ and β-Ga₂O₃, as H or muonium is observed to be, while DD-PBE0 and HISS put its (+1/−1) level 0.3 eV under β-Ga₂O₃'s conduction edge. In dense amorphous InGaZnO₄ each method makes the lowest H⁺ stabler than the lowest H⁻ up to the conduction edge, in all eight cells, and in HSE06 no neutral atom was stable at any of 58 sites, as measured carriers and muons imply. A hydroxyl beside two trapped electrons, which was searched after that check, is stabler than the cell's lowest H⁺ at the edge in one of them in DD-PBE0 and HISS, and in none in r²SCAN or HSE06. With no bar set, H⁻'s filled level there (at the 50 or so sites where it stood out from the valence band) was on average 27% shallower in HSE06 than a measured state that grows with H but may be OH's, and 3 to 6% deeper in HISS and DD-PBE0. Five of hydrogen's harmonic wavenumbers in crystalline ZnO and In₂O₃ were 5.3% from measured ones in r²SCAN (root mean square, with the stretches' anharmonicity taken out), which just misses our bar of 5%. HSE06's gap of amorphous InGaZnO₄ is 21% under measured ones, and DD-PBE0's and HISS's are 8 to 9% over.", "cell": {"atoms": "In50 W10 O105", "side_Å": 13.16, "film's_density_g/cm³": 6.73}, "site": "cell 4, site 127, an O that was chosen at random, apart from its cell's others", "cell's_gap_eV": {"r²SCAN": 1.85, "HSE06": 2.85, "DD-PBE0": 3.64, "HISS": 3.75, "HSE06, relaxed": 2.94}, "calculated_static_permittivity_in_the_correction": 15.1, "charges": [{"charge": "+1", "starting_structures": "57, of which 10 went to another place or bonding", "hydrogen_is": "a hydroxyl", "hydrogen": [{"nearest_O_Å": 0.989, "next_O_Å": 1.72, "between_those_O_Å": 2.7, "nearest_O's_metals": "In at 2.16 Å (6 O), In at 2.17 Å (6 O), W at 2.25 Å (5 O)", "Bader_charge_e": 0.63}], "from_the_chosen_site_Å": 3.36, "film's_change": {"furthest_move": "O by 1.28 Å", "move_over_0.5_Å": "2 O", "bonds_broken": "2 In–O"}, "atoms_within_3.5_Å_xyz": "H 0.00 0.00 0.00; O -0.38 0.78 0.48; O 0.39 -1.38 -0.94; O 1.49 -0.39 1.74; W 1.18 1.39 1.99; In -2.51 0.69 0.79; O 0.74 1.68 -2.03; W -1.46 -1.92 -1.33; In -0.58 2.61 -0.66; O -1.48 -0.32 -2.42; O -2.74 -1.08 -0.36; In 0.61 -0.37 -2.94; O 1.19 2.74 0.75; O -2.08 -0.51 2.49; O -1.12 -3.19 0.07; O -2.54 1.89 -1.24", "H's_wavenumbers_cm⁻¹": [3216, 1123, 903], "formation_energy_eV": {"r²SCAN": -0.91, "HSE06": -0.76, "DD-PBE0": -0.41, "HISS": -0.4, "HSE06, relaxed": -0.71}, "of_which_the_images'_correction_in_r²SCAN_eV": 0.09}, {"charge": "0", "searched_without": "any start from the hydroxyl beside trapped electrons, which with one electron may be a form too, and the lowest", "starting_structures": "2, of which 2 gave electrons to the conduction band", "no_form": "r²SCAN found none here, and the hybrids weren't tried."}, {"charge": "−1", "searched_as": "H⁻ on metal", "starting_structures": "45, of which 8 went to another place or bonding and 9 gave electrons to the conduction band", "hydrogen_is": "H on metal", "hydrogen": [{"nearest_O_Å": 2.211, "its_metals": "In at 1.89 Å (5 O), In at 1.96 Å (4 O)", "Bader_charge_e": -0.4}], "from_the_chosen_site_Å": 2.29, "film's_change": {"furthest_move": "In by 0.41 Å", "bonds_made": "1 In–O"}, "atoms_within_3.5_Å_xyz": "H 0.00 0.00 0.00; In -1.04 -1.57 -0.11; In 1.78 -0.08 0.81; O -1.18 1.79 0.56; O 1.08 -2.11 0.62; O 0.01 -1.43 -2.13; O -1.85 -1.03 1.84; O 2.35 1.57 -0.24; O 0.94 0.81 2.57; O -1.53 0.89 -2.28; O -3.01 -0.75 -0.67; In -2.95 0.78 0.93; W -0.31 0.03 -3.29; O 1.49 0.53 -2.96; In -0.34 -0.65 3.31; In -1.55 2.77 -1.26; In 1.71 -2.65 -1.37; O 0.46 3.17 -1.30", "H's_wavenumbers_cm⁻¹": [1269, 1113, 692], "highest_filled_Kohn–Sham_level_with_over_8%_on_H,_where_near_or_over_the_valence_edge_eV": {"r²SCAN": -1.3, "HSE06": -2.1, "DD-PBE0": -2.86, "HISS": -2.82, "HSE06, relaxed": -2.16}, "formation_energy_eV": {"r²SCAN": 1.24, "HSE06": 1.1, "DD-PBE0": 0.74, "HISS": 0.75, "HSE06, relaxed": 1.06}, "of_which_the_images'_correction_in_r²SCAN_eV": 0.08, "to_add_for_a_free_energy_eV": {"for its H, against 0.05 bar of H₂": {"100 °C": 0.31, "250 °C": 0.43}}}, {"charge": "−1", "searched_as": "a hydroxyl beside two trapped electrons", "starting_structures": "93, of which 36 gave electrons to the conduction band, 11 went to another place or bonding and 9 trapped their charge elsewhere in the film", "hydrogen_is": "a hydroxyl", "hydrogen": [{"nearest_O_Å": 0.979, "next_O_Å": 1.87, "between_those_O_Å": 2.78, "nearest_O's_metals": "In at 2.17 Å (6 O), In at 2.29 Å (4 O), In at 2.46 Å (5 O)", "Bader_charge_e": 0.61}], "trapped_electrons": {"of_the_highest_filled_level": "In with 4 O has 22% (and gains 0.64 e), In with 4 O has 18% (and gains 0.46 e)", "closest_of_those_metals": "In–In at 2.77 Å, against 3.53 in the perfect film"}, "from_the_chosen_site_Å": 2.52, "film's_change": {"furthest_move": "O by 1.20 Å", "move_over_0.5_Å": "7 O and 3 In", "bonds_broken": "5 In–O", "bonds_made": "3 In–O"}, "atoms_within_3.5_Å_xyz": "H 0.00 0.00 0.00; O 0.72 -0.64 0.17; O -1.01 1.12 -1.10; O -0.01 1.51 1.52; O -2.08 -1.31 -0.25; In 1.30 -0.98 -1.90; In 0.38 -0.20 2.56; W -2.36 -0.02 -1.48; In 0.52 -2.89 0.53; O -0.84 -0.79 -2.78; O -0.79 -2.02 2.21; O 0.37 -2.91 -1.69", "H's_wavenumbers_cm⁻¹": [3474, 1064, 674], "trapped_electrons'_Kohn–Sham_level_eV": {"r²SCAN": -1.1, "HSE06": -1.72, "DD-PBE0": -2.46, "HISS": -2.28, "HSE06, relaxed": -1.78}, "formation_energy_eV": {"r²SCAN": 0.14, "HSE06": -0.14, "DD-PBE0": -0.5, "HISS": -0.44, "HSE06, relaxed": -0.19}, "of_which_the_images'_correction_in_r²SCAN_eV": 0.03, "relaxed_at_+1,_in_r²SCAN_at_the_lower_cutoff": {"over_the_form_given_at_+1_eV": 1.88, "film's_furthest_atom_from_its_first_place_Å": 0.97}}], "level_(+1/−1)_from_the_conduction_edge_eV": {"r²SCAN": 0.53, "HSE06": 0.31, "DD-PBE0": -0.05, "HISS": -0.02, "HSE06, relaxed": 0.26}, "that_level_with_each_form_at_−1_eV": {"searched as H⁻ on metal": {"r²SCAN": 1.07, "HSE06": 0.93, "DD-PBE0": 0.57, "HISS": 0.58, "HSE06, relaxed": 0.88}, "searched as a hydroxyl beside two trapped electrons": {"r²SCAN": 0.53, "HSE06": 0.31, "DD-PBE0": -0.05, "HISS": -0.02, "HSE06, relaxed": 0.26}}, "stable_charge_at_the_conduction_edge,_before_any_hop": {"r²SCAN": "+1", "HSE06": "+1", "DD-PBE0": "−1", "HISS": "−1", "HSE06, relaxed": "+1"}, "those_methods_agree_on_it": false, "note_on_the_runs": "A run of rough relaxations has up to four, with the time of all and the steps of the longest.", "run_times": ["rough r²SCAN relaxations of a search, in our DFT code, 59 runs (165 to 166 atoms): 79 to 4,190 s each on 4 vCPUs (AMD EPYC, Intel Xeon).", "relaxations with a learned potential, and not DFT, 2 runs (166 atoms): 8 to 9 s each on one shared H100.", "r²SCAN relaxation and single point, in our DFT code, 5 runs (165 to 166 atoms): 369 to 1,116 s each on 8 vCPUs (AMD EPYC, Intel Xeon).", "single points in HSE06, DD-PBE0, HISS, with the search for lower states, in our DFT code, 4 runs (165 to 166 atoms): 45 to 68 s each on one H100.", "HSE06 relaxation and single point, in our DFT code, 4 runs (165 to 166 atoms): 26 to 32 s each on one H100.", "r²SCAN force constants by finite differences, in our DFT code, 3 runs (166 atoms): 198 to 1,173 s each on 8 vCPUs (AMD EPYC, AMD EPYC 9755, Intel Xeon).", "the molecule H₂ in each method, in our DFT code (2 atoms): 44 s on one H200.", "single points in r²SCAN, HSE06, DD-PBE0, HISS, with the search for lower states, in our DFT code (165 atoms): 135 s on one H100.", "single points in HSE06, with the search for lower states, in our DFT code (165 atoms): 40 s on one H100."]}